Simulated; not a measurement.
{"formula": "Cr9CoB6", "space_group": "I4/m", "property": "Bader charges", "method": {"name": "r²SCAN, with Bader's analysis of the density", "program": "our DFT code", "known_error": "In our tests on over 100 crystals, our DFT code's and VASP's mean charges of an element differed by 0.01 e in the median, and by about 0.3 e at most, in perchlorates, where our DFT code's match a calculation with all the electrons."}, "notes": ["Sites are numbered by element in the order of the structure's list, and are given only where an element's atoms differ by 0.05 e or more.", "A Bader charge is not an oxidation state: in a salt it's usually smaller, and in an alloy it also counts how the atoms share the space.", "Our own script averages the atoms' charges, and gives any maximum of the density on a bond between two like atoms of a non-metal or metalloid to those atoms.", "Electrons between the atoms, as in an electride, count as an atom's unless the density has a maximum there.", "The remaining notes are on the crystal's structure and ground state.", "r²SCAN puts the magnetic metals Cr, Fe and Co too low in energy beside many of their compounds, so one that has been made can seem unstable, most of all where that element is among its competing phases.", "r²SCAN can give a metal moments that are too large, or that the real one lacks, and can choose the wrong order."], "values": {"mean_charges_e": {"Cr": 0.72, "Co": 0.01, "B": -1.08}, "charges_of_unlike_sites_e": {"Cr1": 0.65, "Cr2": 0.73, "B1": -1.23, "B2": -1.0}, "mean_basin_volumes_Å3": {"Cr": 9.2, "Co": 9.5, "B": 9.0}}, "structure": {"cell": {"a": 5.395, "c": 10.052}, "sites": [["Cr", "2a", 0, 0, 0], ["Cr", "16i", 0.1708, 0.3254, 0.1469], ["Co", "2b", 0, 0, 0.5], ["B", "4e", 0, 0, 0.2471], ["B", "8h", 0.1205, 0.6151, 0]], "relaxed_in": "r²SCAN", "starting_structure": "a calculated one, made by putting other elements into a structure from the Materials Project or the Crystallography Open Database and relaxing it with the learned potential PET-OMat"}, "ground_state": {"method": "r²SCAN", "program": "our DFT code", "energy_above_hull_meV_per_atom": 44, "magnetic_order": "antiferromagnetic"}, "run_times": {"this_property": ["Our DFT code, r²SCAN single point with Bader charges (32 atoms, 300 k-points, spin-polarised): 2.6 min on 16 vCPUs (AMD EPYC)."]}}